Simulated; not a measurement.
{"formula": "MnCmGeO5", "space_group": "P-1", "property": "magnetic ordering temperature, exchange couplings and magnons", "method": {"name": "r²SCAN+U (U = 1.7 eV on Mn) fit to collinear orders' energies, with a classical Monte Carlo", "program": "The DFT code and UppASD 6.0.2", "known_error": "On oxides and fluorides with a U it was mostly too low, and came within a quarter of the measured ordering temperature for 7 of 9 in our first test but only 1 of 11 in a second, where it gave 0.1 to 2 times the measured one, and it was far too high for a ferromagnetic iodide."}, "notes": ["These values belong to the calculated collinear order, which may well not be the real one, and another order would have others.", "The couplings are from the energies of collinear orders, with the relaxed crystal held. 26 runs were made, in cells of up to 32 atoms. The k-meshes have 24 to 48 points.", "The Curie–Weiss temperature is much rougher than an ordering temperature, and can have the wrong sign where couplings compete.", "With a U the couplings and magnons may still be too strong. Classical spins order too low, which can hide that in the temperature.", "An element's sites are numbered as they come in the structure.", "The remaining notes are on the crystal's structure and ground state.", "Nearly all the compounds of Cm from which the hull is built are copies of like elements' compounds, so a missing competing phase is likelier than usual.", "In our tests on oxides, the gap in r²SCAN with a U missed measured ones by 0.5 eV on average, and was about as often too wide as too narrow.", "With spin–orbit coupling a gap in r²SCAN+U is usually too narrow, so it needn't be nearer the real one than the gap without.", "r²SCAN+U can choose the wrong magnetic order, or give one to a crystal that really has none."], "caution": "The crystal's structure or ground state is in some doubt; see the notes after the results.", "structure": {"cell": {"a": 5.615, "b": 5.745, "c": 6.942, "alpha": 106.67, "beta": 98.96, "gamma": 107.61}, "sites": [["Mn", "1a", 0, 0, 0], ["Mn", "1b", 0, 0, 0.5], ["Cm", "2i", 0.3499, 0.6935, 0.2199], ["Ge", "2i", 0.3061, 0.6608, 0.7343], ["O", "2i", 0.0554, 0.6647, 0.8598], ["O", "2i", 0.0715, 0.9172, 0.2387], ["O", "2i", 0.2755, 0.3468, 0.5823], ["O", "2i", 0.3263, 0.8631, 0.5881], ["O", "2i", 0.4221, 0.2546, 0.0556]], "relaxed_in": "r²SCAN+U (U = 1.7 eV on Mn)", "starting_structure": "a guess, made by putting other elements into another crystal's structure, with its cell estimated from like compounds, by learned potentials and a fit to DFT's volumes"}, "values": {"curie_temperature_K": null}, "ground_state": {"method": "r²SCAN+U", "program": "dft", "energy_above_hull_meV_per_atom": 0, "magnetic_order": "ferrimagnetic", "kind_of_order_is_decided_in_this_method": false}, "notes_on_the_results": {"notes": ["Because of the f moments of Cm, none of the figures below is given as a value.", "They are fitted to E = −Σ J e·e over pairs of unit vectors, so a positive J favours parallel spins. There are 16 couplings, out to 5.6 Å, which take in those of longer bonds. Of the couplings, 8 are too small to tell from none, and taken as none. The fit has no separate term for one bond within that reach, at 5.62 Å, so its coupling is either missing or taken in by others. The fit misses the energies by 0.21 meV per spin, where those energies span 9.5 meV per spin. With only 7 of the couplings it misses by 0.43, so the others may be standing in for something else, and the results are rough. The spins are Mn1 4.0, Mn2 4.0 and Cm 7.0 μB, by the orders' net moments. Spin–orbit coupling is left out, and the functional describes the f moments of Cm badly, so what follows may be far from the truth.", "The chief couplings in meV, each with the first atom's number of such neighbours and how their spins lie: Mn1–Cm −2.99 (2 at 3.46 Å, opposed), −0.89 (2 at 3.59 Å, opposed), −0.64 (2 at 4.26 Å, opposed); Mn1–Mn2 +4.60 (2 at 3.47 Å, parallel); Mn2–Cm −1.87 (2 at 3.48 Å, opposed), −0.90 (2 at 3.48 Å, opposed); Cm–Cm −1.17 (1 at 4.11 Å, parallel), −0.78 (1 at 5.36 Å, parallel).", "All of one atom's couplings add up to: Mn1 +18.2, Mn2 +14.8, Cm +5.34 meV. In such a sum each counts as positive where it favours this order. In the model, parallel spins lie 7.3 meV per spin above this order, with the structure held.", "In the model this order is stable against every small turn, so no spiral, canting or other order lies lower.", "In a classical Monte Carlo (UppASD) it orders at 27 K, against 50 K in mean field. The Curie–Weiss temperature is −21 K for these classical spins. In a ferrimagnet the Curie–Weiss temperature describes only the susceptibility far above the transition, and says little about the transition itself.", "Magnons, by UppASD's linear spin-wave theory without anisotropy: their band is 13 meV wide, and the stiffness D of ħω = Dq² is 23 meV Å², the geometric mean of three principal values that run from 11 to 40. That is an exchange stiffness A of 0.28 pJ/m.", "With the same couplings, quantum spins that all had one S would have mean-field and Curie–Weiss temperatures (S + 1)/S times as large as these classical ones. But the model's moments differ in size, and if the real spins do too, no such factor holds.", "The remaining notes are on the crystal's structure and ground state.", "The magnetic order is undecided, since the lowest states are too close to rank with confidence.", "The gap depends on the order: in r²SCAN+U and on the same k-points, another state, with opposed spins and no net moment, has a gap that is 0.16 eV wider."]}, "run_times": {"this_property": ["r²SCAN+U single point, 5 runs (16 atoms, 48 k-points, spin-polarised): 79 s to 2.4 min each on 4 vCPUs (Intel Xeon), summing to 8.3 min.", "r²SCAN+U single point, 21 runs (32 atoms, 24 k-points, spin-polarised): 28 s to 1.8 min each on 16 vCPUs, summing to 18 min.", "UppASD, classical Heisenberg Monte Carlo temperature scan with the model's ground state and spin waves (4 spins and 14 couplings per cell, supercells of some thousands of spins): 21 s on 16 vCPUs (AMD EPYC).", "Together these used 5.5 vCPU-hours."]}}